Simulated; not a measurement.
{"formula": "Ag6TeS2", "space_group": "C2/c", "property": "band gap", "method": {"name": "HSE06, without phonons or spin–orbit coupling, but for the values that name the coupling", "program": "dft", "known_error": "In our tests on 80 compounds of Cu or Ag, HSE06 missed the measured gap by 0.35 eV on average, and was usually too narrow."}, "notes": ["The change that spin–orbit coupling makes to the gap is from HSE06 made self-consistent with it.", "Coordinates of k are in the reciprocal axes of the conventional cell."], "structure": {"cell": {"a": 14.929, "b": 7.002, "c": 9.158, "beta": 124.72}, "sites": [["Ag", "8f", 0.0924, 0.233, 0.1995], ["Ag", "8f", 0.1076, 0.461, 0.928], ["Ag", "8f", 0.1347, 0.1323, 0.5743], ["Te", "4e", 0, 0.929, 0.25], ["S", "8f", 0.1808, 0.4579, 0.7389]], "relaxed_in": "r²SCAN", "starting_structure": "a calculated one from the Alexandria database"}, "values": {"band_gap_eV": 0.91, "gap_type": "indirect", "valence_top_at": "zone-boundary point k = (1, 0, 0)", "conduction_bottom_at": "Γ", "least_direct_gap_eV": 1.06, "least_direct_gap_at": "Γ", "band_gap_with_spin_orbit_eV": 0.9, "least_direct_gap_with_spin_orbit_eV": 1.01}, "ground_state": {"method": "r²SCAN", "program": "dft", "energy_above_hull_meV_per_atom": 29, "band_gap_eV": 0.52, "band_gap_with_spin_orbit_eV": 0.52, "magnetic_order": "none"}, "run_times": {"this_property": ["HSE06 single point with band energies (18 atoms, 45 k-points, bands at 4 k-points): 3.6 min on 16 vCPUs (Intel Xeon).", "HSE06 single point (18 atoms, 45 k-points): 5.0 min on 16 vCPUs (Intel Xeon).", "HSE06 single point (18 atoms, 16 k-points): 25 s on 16 vCPUs (AMD EPYC).", "HSE06+SOC single point (18 atoms, 16 k-points): 1.9 min on 32 vCPUs (AMD EPYC).", "Together these used 3.4 vCPU-hours."]}}